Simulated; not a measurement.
{"formula": "RbAuI3", "space_group": "C2/m", "property": "relaxed structure and ground state", "method": {"name": "r²SCANh", "program": "dft", "in_general": "The crystal is relaxed with density functional theory in a plane-wave PAW code, using r²SCANh, a hybrid of r²SCAN with a tenth of exact exchange, with spin. DFT starts from a learned potential's guess (PET-MAD or PET-OMat) where that lies near the starting structure, and from the starting structure too where the guess goes far. A few collinear magnetic orders are tried wherever a moment survives, and the relaxation keeps the starting symmetry unless such an order lowers it. All this is at 0 K, for perfectly ordered crystals, without zero-point energy, spin–orbit coupling, a Hubbard U or long-range dispersion forces. Here r²SCAN relaxes each crystal first and searches its magnetic orders. r²SCANh then relaxes it again on a coarser k-mesh, and its energy is corrected to the usual mesh by the change that r²SCAN shows between the two. That leaves an error of about 2 meV per atom in an insulator, and up to 20 in a metal. Where both functionals give a crystal no moments and a gap of over 0.15 eV, and r²SCAN shows that the coarser mesh displaces its structure, that is corrected in the same way.", "caveats": ["Spin–orbit coupling, which is left out, may narrow this gap. In our tests on 207 iodides, pooled over methods from PBE and r²SCAN to hybrids and G₀W₀, it took 0.2 eV off the gap in the median, and up to 0.5."]}, "values": {"volume_Å3_per_atom": 42.52, "density_g_per_cm3": 5.18, "formation_energy_eV_per_atom": -0.808, "band_gap_eV": 1.41, "least_direct_gap_eV": 1.51, "magnetic_order": "none"}, "structure": {"cell": {"a": 13.405, "b": 7.949, "c": 9, "beta": 117.52}, "sites": [["Rb", "4i", 0.2207, 0, 0.7257], ["Au", "2a", 0, 0, 0], ["Au", "2d", 0, 0.5, 0.5], ["I", "4i", 0.2172, 0, 0.1359], ["I", "8j", 0.044, 0.2646, 0.3281]], "relaxed_in": "r²SCANh", "starting_structure": "a measured one from the Crystallography Open Database", "before_relaxation": {"space_group": "C2/m", "cell": {"a": 13.594, "b": 7.932, "c": 8.725, "beta": 119.74}, "sites": [["Rb", "4i", 0.2328, 0, 0.7357], ["Au", "2a", 0, 0, 0], ["Au", "2d", 0, 0.5, 0.5], ["I", "4i", 0.2172, 0, 0.1493], ["I", "8j", 0.0357, 0.2656, 0.3177]]}}, "measured": ["Measured at 295 K: a = 13.594 Å, b = 7.932 Å, c = 8.725 Å and β = 119.74° (Matsushita et al., Acta Crystallographica E, 2005; COD 2206809). The relaxed volume is 4.1% larger. In the measured cell, the relaxed fractional coordinates put every atom within 0.15 Å of its measured place."], "notes_on_the_results": {"notes": ["Relaxed RbAuI₃: space group C2/m, 10 atoms in the primitive cell, 42.52 Å³ per atom, 5.18 g/cm³", "Neighbours: Rb has 9 I at 3.71 to 4.13 Å. Au1 has 6 I (2 at 2.59 and 4 at 3.45 Å, the nearest two 180° apart). Au2 has 4 I at 2.66 Å [AuI₄ square]. I1 has 1 Au at 2.59 Å and 3 Rb (1 at 3.71 and 2 at 4.13 Å). I2 has 2 Au at 2.66 and 3.45 Å (159° apart) and 3 Rb (1 at 3.87, 1 at 3.89 and 1 at 3.96 Å).", "Formation energy: −0.808 eV per atom, from bcc Rb (space group Im-3m), fcc Au (space group Fm-3m) and solid I₂ (space group Cmce).", "Magnetism: no moments.", "r²SCAN had relaxed the crystal to 42.15 Å³ per atom.", "Band gap (r²SCANh): 1.41 eV, indirect, from the zone-boundary point k = (1, 0, −0.5) to the zone-boundary point k = (0.5, 0.5, 0). The least direct gap is 1.51 eV, at a point near k = (0, 0.5, 0). Spin–orbit coupling, which is left out, may narrow this gap. In our tests on 207 iodides, pooled over methods from PBE and r²SCAN to hybrids and G₀W₀, it took 0.2 eV off the gap in the median, and up to 0.5. On this structure r²SCAN's gap is 0.97 eV, from the zone-boundary point k = (1, 0, 0) to the zone-boundary point k = (0.5, 0.5, 0), and its least direct gap is 1.09 eV. Here k is in the reciprocal axes of the conventional cell."]}, "run_times": {"this_calculation": ["r²SCAN single point, 4 runs (10 atoms): from 12 s (3×3×3 k-mesh) to 30 s (128 k-points) on 4 vCPUs (Intel Xeon), summing to 80 s.", "r²SCAN relaxation, 3 runs (10 atoms): from 8 s (96 k-points, 2 steps) to 20 s (48 k-points, 8 steps) on 16 vCPUs, summing to 38 s.", "r²SCANh relaxation (10 atoms, 3×3×3 k-mesh, 6 steps): 58 s on 16 vCPUs (AMD EPYC).", "r²SCAN single point with band energies, 2 runs (10 atoms, 60 k-points): 12 s (bands at 46 k-points) and 18 s (bands at 86 k-points) on 16 vCPUs (Intel Xeon).", "r²SCANh single point (10 atoms, 36 k-points): 30 s on 16 vCPUs (Intel Xeon).", "r²SCANh single point with band energies (10 atoms, 36 k-points, bands at 3 k-points): 45 s on 16 vCPUs (Intel Xeon).", "Together these used 59 vCPU-minutes."]}}